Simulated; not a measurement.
{"formula": "KAuCl2", "space_group": "R-3m", "property": "Bader charges", "method": {"name": "r²SCAN+rVV10, with Bader's analysis of the density", "program": "our DFT code", "known_error": "In our tests on over 100 crystals, our DFT code's and VASP's mean charges of an element differed by 0.01 e in the median, and by about 0.3 e at most, in perchlorates, where our DFT code's match a calculation with all the electrons."}, "notes": ["A Bader charge is not an oxidation state: in a salt it's usually smaller, and in an alloy it also counts how the atoms share the space.", "Our own script averages the atoms' charges, and gives any maximum of the density on a bond between two like atoms of a non-metal or metalloid to those atoms.", "The values leave out spin–orbit coupling.", "The remaining notes are on the crystal's structure and ground state.", "In our tests on compounds of Rh, Ir, Pd, Pt or Au with oxygen or a halogen, the gap in r²SCAN+rVV10 was typically 30 to 50% narrower than HSE06's, which may itself be too wide.", "With spin–orbit coupling a gap in r²SCAN+rVV10 is usually too narrow, so it needn't be nearer the real one than the gap without."], "structure": {"cell": {"a": 5.804, "c": 10.701}, "sites": [["K", "3a", 0, 0, 0], ["Au", "3b", 0, 0, 0.5], ["Cl", "6c", 0, 0, 0.286]], "relaxed_in": "r²SCAN+rVV10", "starting_structure": "a calculated one from the Alexandria database"}, "values": {"mean_charges_e": {"K": 0.87, "Au": 0.28, "Cl": -0.58}, "mean_basin_volumes_Å3": {"K": 20.4, "Au": 28.1, "Cl": 27.8}}, "ground_state": {"method": "r²SCAN+rVV10", "program": "our DFT code", "energy_above_hull_meV_per_atom": 79, "magnetic_order": "none"}, "notes_on_the_results": {"notes": ["The remaining notes are on the crystal's structure and ground state.", "The crystal's relaxation began in space group C2/m with 4 atoms in the primitive cell, and ended within 0.03 Å of the higher symmetry of space group R-3m."]}, "run_times": {"this_property": ["Our DFT code, r²SCAN+rVV10 single point with Bader charges (4 atoms, 384 k-points): 14 s on 4 vCPUs (Intel Xeon)."]}}